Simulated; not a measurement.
{"material": "amorphous Al₂O₃", "defect": "Cd in place of Al", "method": "These results are calculated by density functional theory, in the hybrid HSE06 unless a key names another functional. The film is modelled by 6 periodic cells, with no surface, which were chosen from 8 for a low energy and a wide gap. First the learned potential PET-MAD-S 1.6 quenched them from the melt at about 60 K/ps, with springs to keep hot anions from pairing. r²SCAN then aged each by keeping whichever of over 100 local disturbances lowered it, and r²SCAN+rVV10 relaxed it to zero stress. Plain r²SCAN then relaxed its atoms once more. Each site is a random Al atom of a cell. The film only relaxes about the defect, and isn't melted or annealed with it, so an impurity that was there during growth may be bonded otherwise. Our plane-wave PAW DFT code relaxed each charge at fixed volume and spin, first in r²SCAN (500 eV) from distorted starts and from the neighbouring charges' structures, and then in HSE06 (450 eV) from the best of those, at the k-point (¼, ¼, ¼), with Γ too for the band edges. Spin–orbit coupling and zero-point motion are left out. Charged cells have Kumagai and Oba's correction, and vertical levels that of Gake et al., both in our own code, with the film's dielectric constants from perturbation theory in r²SCAN, at Γ in one to three of its cells.", "known_error": "In our tests, mostly on vacancies, H and main-group guests in oxides and nitrides, a site's thermodynamic level in HSE06 moved by 0.05 eV in VASP at the same structures (root mean square), by 0.2 in a cell four times as large, and by 0.2 with 60% more starts, which moved a mean of six sites by 0.1. Most hardly moved, and a few by 1 eV or more. Those starts moved HSE06's vertical levels by 0.4 eV, and formation energies in both HSE06 and r²SCAN by 0.2, apart from two sites in Si₃N₄. Where we compared them, HSE06's gaps of such cells lay from about 1.5 eV under measured ones (SiO₂ and AlN) to about 1 over (Nb₂O₅), so whether a level near an edge is in a real film's gap isn't settled.", "check_against_measurements": "In HSE06, eleven vertical levels in amorphous oxides were 0.9 eV from measured absorption, photoemission and detrapping energies (root mean square), which misses our bar of 0.6, though an absorption also has the attraction that these leave out. The error in a change was 1.2 eV, against 2.1 for predicting none. HSE06's thermodynamic levels in two silicate glasses failed against redox potentials in melts: under 80% of pairs were in order, and changes were worse than predicting none. A melt compensates each charge and these cells don't, and the errors follow the defect's charge, by about 1 eV for each unit.", "definitions": "A level is the Fermi level at which two relaxed charges are equal in energy, whatever barrier lies between them. A vertical level keeps the atoms of its first charge, and has no attraction between electron and hole. Each method's edges are its own highest filled and lowest empty levels of the same cell with nothing added. They can be tail states, and they and the film's own traps can lie on the miscoordinated atoms that a fast quench leaves. U is the level at which a charge gains an electron less that at which it loses one. It is given only at sites where every carrier is on or beside the defect, and the spin on the Cd changes in both steps with no bond between anions made or broken, so its mean needn't be the difference of the mean levels. A carrier counts as spread if under about half of it lies in a sphere of 15 atoms' volume. So small a cell can't hold a shallow, hydrogen-like state. A state with no unpaired electron is spin-restricted. Each method has its own state of each charge, which is the lowest that it found, except that one with a spread carrier has to be 0.7 eV lower to count, and one with a carrier trapped elsewhere 0.5 eV. Charges that weren't tried can be lower, as the film itself can trap further carriers. A bond is any contact within 0.45 Å of the covalent radii's sum that no third atom bridges at over 80°. Formation energies have the Fermi level at the method's own valence edge, and exchange atoms with hcp Cd and fcc Al. They leave out what the glass itself gained, where undoing the defect shows a gain. If the Cd held all the change, its formal valence would be the charge plus 3. An atom's spin or share is that in its Voronoi cell.", "charges_tried": ["0", "−1"], "site": "6 of 6", "place_angstrom": [4.0, 6.62, 7.93], "bonds_of_the_Al_that_was_there_in_r2scan": "O at 1.74, O at 1.75, O at 1.77, O at 1.79 Å", "the_host_cells_atoms_by_number_of_bonds_in_r2scan": {"Al": {"4": 23, "5": 18, "6": 3}, "O": {"2": 2, "3": 60, "4": 4}}, "structure_before_relaxing_made_from_the_r2scan_host": {"lattice_angstrom": [[10.379, -0.126, -0.168], [-0.122, 10.994, 0.298], [-0.164, 0.294, 10.325]], "positions_angstrom": {"Al1": [9.37, 5.5, 9.98], "Al2": [4.65, 4.14, 8.92], "Al3": [6.24, 9.67, 0.53], "Al4": [5.31, 1.0, 8.33], "Al5": [2.15, 4.43, 6.67], "Al6": [9.16, 10.41, 7.39], "Al7": [10.15, 7.38, 1.06], "Al8": [6.72, 7.25, 6.27], "Al9": [5.57, 5.66, 3.26], "Al10": [0.75, 8.6, 6.04], "Al11": [1.83, 10.7, 7.97], "Al12": [3.55, 9.36, 9.43], "Al13": [1.16, 7.33, 8.89], "Al14": [2.05, 1.73, 5.33], "Al15": [7.47, 1.43, 6.8], "Al16": [10.28, 11.08, 3.56], "Al17": [8.65, 8.2, 3.78], "Al18": [3.04, 5.98, 4.01], "Al19": [3.95, 3.55, 1.84], "Al20": [2.92, 0.42, 2.65], "Al21": [7.67, 2.97, 0.29], "Al22": [0.22, 1.63, 0.87], "Al23": [8.01, 4.48, 5.14], "Al24": [8.55, 0.62, 9.44], "Al25": [1.61, 8.7, 3.57], "Al26": [1.1, 4.72, 2.21], "Al27": [7.91, 8.29, 9.04], "Al28": [9.87, 2.8, 3.22], "Al29": [7.86, 5.78, 2.03], "Al30": [0.35, 6.05, 4.68], "Al31": [4.38, 8.55, 2.34], "Al32": [7.7, 0.39, 2.15], "Al33": [0.78, 10.07, 10.88], "Al34": [10.03, 5.36, 7.37], "Al35": [4.69, 3.72, 5.64], "Al36": [6.99, 10.04, 4.84], "Al37": [2.98, 2.4, 10.17], "Al38": [3.97, 9.02, 6.15], "Al39": [5.11, 0.81, 4.88], "Al40": [5.52, 6.89, 0.17], "Al41": [7.06, 4.31, 7.69], "Al42": [6.58, 2.65, 3.2], "Al43": [0.52, 2.28, 8.1], "O44": [4.55, 5.19, 4.71], "O45": [7.18, 8.22, 4.81], "O46": [6.41, 8.48, 9.95], "O47": [0.77, 9.97, 4.61], "O48": [6.97, 5.53, 6.29], "O49": [1.69, 1.3, 7.05], "O50": [0.57, 3.09, 1.83], "O51": [8.92, 2.34, 10.09], "O52": [8.6, 4.95, 8.4], "O53": [5.81, 9.51, 2.21], "O54": [10.44, 4.52, 3.46], "O55": [5.61, 1.06, 6.58], "O56": [8.2, 3.13, 3.87], "O57": [7.76, 3.13, 6.46], "O58": [5.17, 9.98, 5.28], "O59": [2.89, 7.78, 8.69], "O60": [2.81, 4.63, 2.67], "O61": [3.76, 3.77, 0.11], "O62": [8.71, 7.18, 10.12], "O63": [7.9, 10.87, 6.22], "O64": [0.64, 3.85, 7.33], "O65": [8.39, 4.48, 0.94], "O66": [7.63, 10.67, 0.83], "O67": [3.2, 5.08, 7.87], "O68": [5.5, 3.97, 2.48], "O69": [1.29, 2.3, 9.73], "O70": [0.74, 8.18, -0.24], "O71": [4.92, 7.58, 6.72], "O72": [1.93, 5.6, 5.42], "O73": [5.42, 2.56, 4.56], "O74": [4.33, 7.06, 3.25], "O75": [9.32, 1.2, 2.35], "O76": [6.41, 3.8, 9.38], "O77": [3.05, 9.62, 2.83], "O78": [6.94, 1.99, 1.59], "O79": [3.31, 0.85, 4.36], "O80": [7.06, 1.18, 8.53], "O81": [4.19, 8.06, 0.6], "O82": [9.46, 1.14, 7.66], "O83": [2.98, 3.16, 5.77], "O84": [8.5, 10.0, 3.59], "O85": [2.47, 8.45, 5.41], "O86": [6.21, 6.28, 1.62], "O87": [0.34, 5.85, 1.19], "O88": [2.14, 10.47, 9.74], "O89": [10.05, 7.63, 4.68], "O90": [1.61, 6.89, 3.4], "O91": [10.93, 8.78, 1.91], "O92": [3.58, 1.74, 1.61], "O93": [5.32, 3.91, 7.24], "O94": [10.02, 11.2, 10.48], "O95": [4.12, 2.17, 8.88], "O96": [3.39, 10.0, 7.56], "O97": [0.5, 5.73, 9.14], "O98": [4.87, 10.58, 9.69], "O99": [1.16, 11.48, 2.37], "O100": [6.63, 0.63, 3.67], "O101": [5.1, 6.08, 9.18], "O102": [7.79, 7.94, 7.4], "O103": [0.53, 7.24, 7.24], "O104": [0.4, 9.88, 7.29], "O105": [7.31, 5.49, 3.72], "O106": [0.53, 1.77, 4.43], "O107": [8.49, 9.93, 8.92], "O108": [8.81, 7.24, 2.33], "O109": [9.52, 5.26, 5.68], "Cd110": [4.0, 6.62, 7.93]}}, "gap_in_hse06_ev": 5.28, "gap_in_r2scan_ev": 4.16, "levels": [{"charges": "0/−1", "above_valence_edge_in_hse06_ev": 1.03, "below_conduction_edge_in_hse06_ev": 4.25, "above_valence_edge_in_r2scan_ev": 0.29, "notes_on_hse06": ["Here the spin changes on the atoms beside the Cd, and hardly on the Cd itself."]}], "vertical_levels": [{"from_charge": "0", "to_charge": "−1", "above_valence_edge_in_hse06_ev": 2.84, "below_conduction_edge_in_hse06_ev": 2.44}], "states_in_hse06": [{"charge": "0", "unpaired_electrons": 1, "carriers": "on or beside the defect", "lowest_of_the_charges_tried_at_fermi_levels": "below 1.03 eV", "formation_energy_in_r2scan_ev": 6.93, "bonds_of_the_added_Cd": "O at 2.09, O at 2.17, O at 2.18, O at 2.20 Å", "atoms_with_most_spin": [{"atom": "O67", "spin": 0.57, "from_the_added_atom_angstrom": 2.2, "bonds": "Al at 1.76, Al at 1.93, Cd at 2.17 Å"}, {"atom": "O93", "spin": 0.38, "from_the_added_atom_angstrom": 2.8, "bonds": "Al at 1.76, Al at 1.91, Al at 2.02 Å"}], "other_minima": [{"uncorrected_energy_over_this_in_hse06_ev": 0.08, "unpaired_electrons": 1}], "unpaired_electrons_tried_in_either_method": [1], "starts": {"HSE06": 3, "r²SCAN": 9}, "largest_force_ev_per_angstrom": 0.05, "relaxed_positions_of_atoms_that_moved_over_0.15_angstrom": {"Al5": [2.06, 4.22, 6.62], "Al6": [8.98, 10.15, 7.37], "Al8": [6.88, 7.43, 6.26], "Al38": [4.03, 9.15, 6.13], "O45": [7.3, 8.31, 4.76], "O48": [7.02, 5.68, 6.37], "O57": [7.6, 3.21, 6.48], "O58": [5.19, 10.08, 5.15], "O59": [2.75, 7.93, 8.71], "O67": [3.17, 4.57, 7.94], "O71": [5.21, 7.92, 6.6], "O83": [2.93, 3.06, 5.66], "O93": [5.14, 4.04, 7.22], "O101": [5.06, 5.92, 9.26], "O102": [8.05, 8.21, 7.33], "Cd110": [3.91, 6.55, 7.5]}}, {"charge": "−1", "unpaired_electrons": 0, "lowest_of_the_charges_tried_at_fermi_levels": "above 1.03 eV", "formation_energy_in_r2scan_ev": 7.22, "correction_included_in_hse06_ev": 0.03, "bonds_of_the_added_Cd": "O at 2.10, O at 2.11, O at 2.21, O at 2.22 Å", "unpaired_electrons_tried_in_either_method": [0], "starts": {"HSE06": 1, "r²SCAN": 7}, "largest_force_ev_per_angstrom": 0.035, "relaxed_positions_of_atoms_that_moved_over_0.15_angstrom": {"Al5": [2.09, 4.27, 6.72], "Al6": [8.99, 10.15, 7.39], "Al8": [6.89, 7.41, 6.27], "O45": [7.3, 8.31, 4.78], "O48": [7.06, 5.67, 6.34], "O58": [5.18, 10.08, 5.15], "O59": [2.75, 7.94, 8.71], "O67": [3.03, 4.7, 8.06], "O71": [5.21, 7.91, 6.59], "O102": [8.04, 8.2, 7.34], "Cd110": [3.91, 6.52, 7.45]}}]}